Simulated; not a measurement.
{"formula": "C6H6NO6PZn", "space_group": "P2_1/m", "property": "electronic permittivity and Born charges", "method": {"name": "HSE06 perturbation theory, with the ions held, on the structure from r²SCAN+rVV10", "program": "dft", "known_error": "In our tests of HSE06 on 19 crystals without moments, the electronic permittivity was typically 2% from the measured one, and at worst 35% too low, but no tested crystal was molecular or hydrogen-bonded."}, "notes": ["The indices and the reflectance, at normal incidence, hold well below the gap and above the vibrations, and the polarisability is by Clausius and Mossotti's relation. A single permittivity is a mean over directions, and the single index and the reflectance follow from the mean electronic permittivity. The principal indices are listed lowest first, and the birefringence is their spread.", "Tensors have x along a and y in the plane of a and b, and a Born tensor is that of the atom at its site's listed position, with a row for each direction of the field. An element's sites are numbered in the structure's order.", "The structure's stability wasn't tested in HSE06.", "The remaining notes are on the crystal's structure and ground state.", "The gap in r²SCAN+rVV10 is typically 20 to 30% too narrow, by our tests."], "structure": {"cell": {"a": 8.007, "b": 6.48, "c": 8.986, "beta": 114.75}, "sites": [["N", "2e", 0.0301, 0.25, 0.2396], ["H", "2e", 0.2091, 0.25, 0.6521], ["H", "2e", 0.4818, 0.25, 0.3302], ["H", "2e", 0.8073, 0.25, 0.7308], ["H", "2e", 0.9073, 0.25, 0.4002], ["H", "4f", 0.479, 0.6334, 0.8977], ["Zn", "2e", 0.7839, 0.25, 0.0281], ["C", "2e", 0.0386, 0.25, 0.3918], ["C", "2e", 0.1853, 0.25, 0.2167], ["C", "2e", 0.204, 0.25, 0.5296], ["C", "2e", 0.357, 0.25, 0.3495], ["C", "2e", 0.3661, 0.25, 0.5071], ["C", "2e", 0.5454, 0.25, 0.6537], ["P", "2e", 0.1629, 0.25, 0.0048], ["O", "2e", 0.5488, 0.25, 0.7916], ["O", "2e", 0.605, 0.25, 0.1455], ["O", "2e", 0.6911, 0.25, 0.6224], ["O", "2e", 0.9548, 0.25, 0.9022], ["O", "4f", 0.2613, 0.0588, 0.9853]], "relaxed_in": "r²SCAN+rVV10", "starting_structure": "a measured one from the Crystallography Open Database"}, "values": {"electronic_permittivity": 2.71, "refractive_index": 1.65, "principal_refractive_indices": [1.488, 1.669, 1.766], "birefringence": 0.278, "reflectance_below_the_gap": 0.06, "electronic_polarisability_Å3_per_formula_unit": 18.3, "electronic_permittivity_tensor": [[2.84, 0, 0.12], [0, 2.22, 0], [0.12, 0, 3.07]], "born_charges_e": [{"site": "N", "mean": -0.58, "tensor": [[-0.54, 0, -0.3], [0, -0.39, 0], [-0.37, 0, -0.82]]}, {"site": "H1", "mean": 0.16, "tensor": [[0.16, 0, 0.03], [0, 0.16, 0], [0, 0, 0.17]]}, {"site": "H2", "mean": 0.21, "tensor": [[0.22, 0, -0.07], [0, 0.16, 0], [-0.07, 0, 0.23]]}, {"site": "H3", "mean": 0.94, "tensor": [[0.83, 0, 0.99], [0, 0.41, 0], [0.77, 0, 1.57]]}, {"site": "H4", "mean": 0.12, "tensor": [[0.07, 0, 0.02], [0, 0.16, 0], [0.06, 0, 0.12]]}, {"site": "H5", "mean": 0.57, "tensor": [[0.8, -0.18, 0.12], [-0.04, 0.47, -0.06], [0.01, -0.03, 0.43]]}, {"site": "Zn", "mean": 2.49, "tensor": [[2.38, 0, 0.13], [0, 2.61, 0], [0.41, 0, 2.47]]}, {"site": "C1", "mean": 0.17, "tensor": [[0.47, 0, 0.43], [0, 0.05, 0], [-0.21, 0, 0]]}, {"site": "C2", "mean": -0.11, "tensor": [[-0.28, 0, -0.24], [0, -0.16, 0], [0.35, 0, 0.12]]}, {"site": "C3", "mean": -0.18, "tensor": [[-0.44, 0, -0.37], [0, -0.06, 0], [0.27, 0, -0.04]]}, {"site": "C4", "mean": -0.27, "tensor": [[-0.07, 0, 0.33], [0, -0.03, 0], [-0.11, 0, -0.73]]}, {"site": "C5", "mean": -0.01, "tensor": [[0.07, 0, -0.35], [0, 0.04, 0], [-0.46, 0, -0.14]]}, {"site": "C6", "mean": 1.73, "tensor": [[2.3, 0, 0.27], [0, 0.5, 0], [0.36, 0, 2.4]]}, {"site": "P", "mean": 3.17, "tensor": [[3.16, 0, 0.23], [0, 3.23, 0], [0.16, 0, 3.11]]}, {"site": "O1", "mean": -1.27, "tensor": [[-0.99, 0, -0.05], [0, -0.59, 0], [-0.12, 0, -2.21]]}, {"site": "O2", "mean": -1.14, "tensor": [[-1.65, 0, 0.17], [0, -0.86, 0], [0.2, 0, -0.9]]}, {"site": "O3", "mean": -1.27, "tensor": [[-1.96, 0, -0.57], [0, -0.55, 0], [-0.55, 0, -1.31]]}, {"site": "O4", "mean": -1.79, "tensor": [[-2.08, 0, -0.88], [0, -1.09, 0], [-0.97, 0, -2.21]]}, {"site": "O5", "mean": -1.75, "tensor": [[-1.62, 0.4, -0.01], [0.41, -2.27, -0.22], [0.11, -0.29, -1.35]]}]}, "ground_state": {"method": "r²SCAN+rVV10", "program": "dft", "energy_above_hull_meV_per_atom": 183, "magnetic_order": "none"}, "notes_on_the_results": {"notes": ["Light that passes straight through the layers has indices of 1.488 and 1.766, which differ by 0.277."]}, "run_times": {"this_property": ["HSE06 single point (42 atoms, 18 k-points): 37 s on 16 vCPUs (Intel Xeon).", "HSE06 DFPT permittivity and Born charges with their ground state (42 atoms, 18 k-points, further k-points of its own for the field's response): 2.0 min on 32 vCPUs (Intel Xeon).", "Together these used 75 vCPU-minutes."]}}